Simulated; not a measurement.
{"formula": "Be5Te3Se2", "space_group": "I-4m2", "property": "surface energy and band edges", "of": {"face": "(1 0 1)", "terminations": ["Be, with Te at 0.20 Å and Be at 0.75 Å beneath it as cut", "Te, with Be at 0.21 Å and Se at 0.72 Å beneath it as cut"]}, "method": {"name": "r²SCAN on a slab", "program": "dft"}, "notes": ["The cut breaks 5.6 Be–Te (2.42 Å) and 3.8 Be–Se (2.29 Å) bonds per nm², for the two new faces together.", "The slab's two sides differ, so its energy and stress are their means, and any pair of numbers is in the order of the terminations.", "The slab is bare and stoichiometric. A learned potential (PET-OMat) chose its cut.", "The values leave out spin–orbit coupling.", "The remaining notes are on the crystal's structure and ground state.", "The gap in r²SCAN is typically 20 to 30% too narrow, by our tests.", "With spin–orbit coupling a gap in r²SCAN is usually too narrow, so it needn't be nearer the real one than the gap without."], "caution": "Some of these results are doubtful; see the notes after them.", "structure": {"cell": {"a": 3.871, "c": 27.197}, "sites": [["Be", "2a", 0, 0, 0], ["Be", "4e", 0, 0, 0.1968], ["Be", "4e", 0, 0, 0.4098], ["Te", "2c", 0, 0.5, 0.25], ["Te", "4f", 0, 0.5, 0.6437], ["Se", "4f", 0, 0.5, 0.0451]], "relaxed_in": "r²SCAN", "starting_structure": "a calculated one, made by putting other elements into a structure from the Materials Project or the Crystallography Open Database and relaxing it with the learned potential PET-OMat", "slab": {"atoms": 50, "thickness_A": 19.2, "surface_cell": {"a": 3.87, "b": 13.87, "gamma": 98.0}}}, "values": {"mean_surface_energy_J_per_m2": null, "ionisation_energy_eV": null, "electron_affinity_eV": null}, "ground_state": {"method": "r²SCAN", "program": "dft", "energy_above_hull_meV_per_atom": 34, "magnetic_order": "none"}, "notes_on_the_results": {"notes": ["As cut, the slab has an electric field inside, from a polar cut or from charge that passes between its sides, and it wasn't relaxed. Another termination of this face needn't have one. Such a field tilts a slab's levels, and makes its energy depend on its thickness. So its figures are unreliable, and none is given as a value."], "on_the_method": {"known_error": "None applies, since it gives no value."}}, "run_times": {"this_property": ["The learned potential PET-OMat, first guess at the structure, which DFT may not use (10 atoms): 9 s on 4 vCPUs (Intel Xeon).", "The learned potential PET-OMat, screening and relaxations of candidate slabs, 4 runs (at most 128 atoms): from 24 s (1 face) to 4.5 min (14 faces) on 16 vCPUs, summing to 6.8 min.", "r²SCAN relaxation in a fixed cell, 5 runs (cell with vacuum): from 13 s (40 atoms, 9 k-points, 2 steps) to 52 s (90 atoms, 5 k-points, 5 steps) on 16 vCPUs (AMD EPYC), summing to 3.0 min.", "r²SCAN relaxation in a fixed cell (20 atoms, 9 k-points, cell with vacuum, 6 steps): 36 s on 4 vCPUs (AMD EPYC).", "r²SCAN single point, 12 runs: from 15 s (40 atoms, 16 k-points, cell with vacuum) to 1.9 min (50 atoms, 56 k-points, cell with vacuum) on 16 vCPUs (AMD EPYC), summing to 8.5 min.", "r²SCAN single point, 6 runs: from 15 s (10 atoms, 104 k-points) to 30 s (20 atoms, 16 k-points, cell with vacuum) on 4 vCPUs (AMD EPYC), summing to 1.9 min.", "r²SCAN single point with band energies, 3 runs (cell with vacuum): from 46 s (40 atoms, 16 k-points, bands at 28 k-points) to 2.5 min (90 atoms, 8 k-points, bands at 13 k-points) on 16 vCPUs (AMD EPYC), summing to 5.6 min.", "r²SCAN single point with band energies (10 atoms, 49 k-points, bands at 1 k-point): 7 s on 4 vCPUs (AMD EPYC).", "HSE06 single point with band energies (10 atoms, 49 k-points, bands at 3 k-points): 12 s on 16 vCPUs (AMD EPYC).", "HSE06 single point, 3 runs (cell with vacuum): from 25 s (20 atoms, 9 k-points) to 3.2 min (60 atoms, 4 k-points) on 16 vCPUs (AMD EPYC), summing to 5.7 min.", "Together these used 8.1 vCPU-hours.", "These runs were for 5 cuts of its faces together."]}}